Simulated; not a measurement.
{"subject": "A step of wet etching: the Si–N bond of Si(OH)₃–NHCH₃, attacked in water by F⁻, with 3 further water molecules", "context": "The cluster is a free molecule that stands for one site of SiCN, with no lattice to hold it. The etchant is met in ammonium fluoride and buffered HF. Clusters and etchants are crossed systematically, so this needn't be a workable etch, and one step's rate isn't a film's etch rate.", "cluster_smiles": "C[NH:2][Si:1](O)(O)O", "etchant_smiles": "[F-:3]", "numbered_atoms": "1 is the centre, 2 leaves it, and 3 or an atom like it attacks. Protons on N, O, S and halogens are free to move, so the names are of the starting forms.", "total_charge": -1, "method": {"search": "A learned potential (OrbMol-v2), with a correction for the solvent that we fitted to DFT, searched at random for the complexes, intermediates and saddles, with protons passing directly or by way of the other molecules. It kept only paths on which the named etchant breaks the named bond, though a water may bind the centre too, and which leave the cluster's other bonds whole. So an attack by another of the molecules, on another bond or on a capping group may be faster. Most of that search ran on a quicker network that we taught to copy the potential, which then refined the lowest. All structures are closed shells, so no path by way of radicals, or of the solid's own electrons and holes, was searched.", "structures_and_vibrations": "B3LYP-D4 in PySCF, in a C-PCM continuum of water with SMD's radii (but at least 2 Å for metals), then converged the lowest candidates, followed each saddle downhill to both its ends by relaxations in short steps, and gave the vibrations, by differences of its forces. Its basis is def2-SVP on H to F, and def2-TZVP on heavier atoms without the main groups' f functions, with diffuse functions on N, chalcogens and halogens. Every structure, vibration and energy here is from DFT or beyond. ", "energies": "Final energies are single points by PySCF, in the def2-TZVPD basis with density fitting, in SMD's continuum of water at 25 °C, with SMD18's radii for Br and I and at least 2 Å for each metal. Elements past Kr have def2's scalar-relativistic core potentials, and there is no other relativity, no spin–orbit coupling and no counterpoise correction. The second continuum is C-PCM, with 1.2 times the van der Waals radii (1.32 Å for H, and at least 2.4 Å for metals) and no surface tensions. The values in a vacuum are on the same structures. There most ions with two or more negative charges don't bind their last electrons, which only the basis holds in. CCSD(T) is a composite estimate of its basis limit in a vacuum, with ωB97M-V's solvation energy added: Hartree–Fock in quadruple zeta, MP2's correlation extrapolated from triple and quadruple zeta (both by PySCF), and Psi4's DLPNO-CCSD(T) less its local MP2 in triple zeta, with its normal cut-offs, but for a tight one on pairs and looser ones on triples. The bases are jun-cc-pV(n+d)Z for H, B to F and Al to Cl, cc-pwCVnZ for the d block, and aug-cc-pwCVnZ less its highest diffuse shell for the heavier p block, with core potentials from Cu on. The d block's outer cores and the heavier p block's d shells are correlated, and other cores are frozen. On 14 small reactions of ours, the local approximation was 0.014 eV (0.6% of their mean size) from canonical CCSD(T) on average, and at most 0.04 eV (3%), and bound every complex a little too weakly. ωB97M-V was repeated in def2-QZVPPD, as a check of the basis. Psi4 repeated ωB97M-V as a second code, with PCMSolver's IEF-PCM on the same spheres, in the median of five tilings. It began from PySCF's orbitals in a small basis, and took from PySCF SMD's surface tensions and any core potentials' integrals.", "charges_and_bond_orders": "Charges, Wiberg's bond orders (both in intrinsic atomic orbitals) and frontier levels are ωB97M-V's in SMD. Atoms are numbered by their lines in that point's own structure, and angles are in degrees.", "free_energies": "A free energy adds to each method's energy the zero-point and thermal terms of a rigid rotor and harmonic oscillator, with Grimme's free-rotor entropy for soft modes, at 1 mol/L. Each state is the lowest arrangement that was found for it, with no symmetry number or entropy of conformers, so values are for one bond. Changes of conformer and of hydrogen bonds, the moves of protons away from an intermediate's centre or within the reactants' and products' complexes, and a metal's uptake of water are all taken to be fast.", "barriers_and_rates": "The barrier is the largest rise in free energy along the path, from the separate reactants, their complex, or any intermediate that is reached before that rise's top. B3LYP-D4, with estimated thermal terms, judges which minima off the path are so reached. But where such a minimum seemed deep enough to raise the barrier, and its way in lay within about 30 kJ/mol of that top, ωB97M-V at 25 °C settles it for all methods. Every method's barrier is along the path that is lowest by ωB97M-V, which needn't be its own lowest. Rates are Eyring's, with no tunnelling or recrossing. The continuum is that of pure water at 25 °C at every temperature, which is a rough stand-in for a hot or concentrated bath, and its own entropy is counted in the energy. Bringing molecules together costs a gas's entropy here, so a barrier from the separate reactants probably grows too fast with temperature, by roughly 15 kJ/mol in 100 K, and these rates give no reliable activation energy."}, "known_errors": "These calculations missed their check against measurements, in every method. On 31 measured rates of molecules in water, ωB97M-V's barriers are 13 kJ/mol (17%) off on average, which is over a hundredfold in rate. It orders 49 of 53 clearly different pairs of molecules' rates rightly, but its differences are about as far off as the measured ones are large. Against 19 etch rates of Si, Ge and their compounds, each taken as one site's barrier, it's 27 kJ/mol (30%) off, and orders only 16 of 21 clear pairs rightly, so it doesn't predict selectivities. Its 22 activation energies are 30 kJ/mol (51%) too low on average. No molecule tested an oxidation, fluoride's attack on Si, or any bond of Si or Ge but Si–O, and nothing tested HfO₂, ZrO₂, a low-k film or any III–V compound but AlN. For Si–N bonds, ωB97M-V's barriers are 38 kJ/mol (40%) too low on average against six etch rates of silicon nitride, and they wrongly make it faster than silica in dilute HF. In our own tests, three new searches in place of the one, with an earlier and less thorough way of following them up, moved 102 barriers by 4 kJ/mol (6%) on average, 13 of them by over 10, and by at most 26. Converging and vibrating the structures again in a triple-zeta basis on every atom moved 21 smaller cases' barriers by 1.2 kJ/mol (1.4%) on average, and by at most 4. The forces leave out the grid's response. Adding it, on a finer grid, moved 34 structures' free energies by 0.3 kJ/mol on average (0.4% of a typical barrier), and by at most 3.", "separate_reactants": {"about": "The zero of every level is the cluster alone at 1 mol/L, and the etchant together with its waters at 1 mol/L, each in the continuum.", "cluster": {"centre": "Si3", "centre's_charge": 1.91, "centre's_neighbours": [{"atoms": "Si3–N2", "group": "NH(C), which leaves", "length_ang": 1.69, "bond_order": 0.82, "charge": -0.9, "hydrogen_bonds_accepted": 0}, {"atoms": "Si3–O4", "group": "OH", "length_ang": 1.644, "bond_order": 0.73, "charge": -0.92, "hydrogen_bonds_accepted": 0, "angle_from_the_leaving_atom": 107}, {"atoms": "Si3–O5", "group": "OH", "length_ang": 1.65, "bond_order": 0.72, "charge": -0.92, "hydrogen_bonds_accepted": 0, "angle_from_the_leaving_atom": 118}, {"atoms": "Si3–O6", "group": "OH", "length_ang": 1.647, "bond_order": 0.74, "charge": -0.92, "hydrogen_bonds_accepted": 0, "angle_from_the_leaving_atom": 109}], "highest_filled_eV": -9.259, "lowest_empty_eV": 0.706}, "etchant_with_its_waters": {"molecules": "F⁻ + 3 H₂O", "highest_filled_eV": -11.043, "imaginary_modes_counted_as_real_per_cm": ["44i"]}}, "mechanism": "associative: the centre takes a new group, and the bond breaks afterwards", "lowest_path_found": [{"point": "the reactants' complex", "molecules": "SiCH₇NO₃ + F⁻ + 3 H₂O", "free_energy_at_25_C_kJ_per_mol": {"ωB97M-V": 26.3, "PBE0-D3(BJ)": 21.4, "r²SCAN-D4": 10.9, "LC-ωPBE-D3(BJ)": 30.0, "CCSD(T)": 29.5, "ωB97M-V in C-PCM": 28.5}, "energy_without_thermal_terms_by_ωB97M-V_kJ_per_mol": -62.8, "centre": "Si3", "centre's_charge": 1.86, "centre's_neighbours": [{"atoms": "Si3–N2", "group": "NH₂(C), which leaves", "length_ang": 1.863, "bond_order": 0.48, "charge": -0.66, "hydrogen_bonds_accepted": 0}, {"atoms": "Si3–O4", "group": "OH", "length_ang": 1.646, "bond_order": 0.73, "charge": -0.92, "hydrogen_bonds_accepted": 0, "angle_from_the_leaving_atom": 104}, {"atoms": "Si3–O5", "group": "O", "length_ang": 1.569, "bond_order": 1.05, "charge": -1.1, "hydrogen_bonds_accepted": 2, "angle_from_the_leaving_atom": 107}, {"atoms": "Si3–O6", "group": "OH", "length_ang": 1.626, "bond_order": 0.78, "charge": -0.96, "hydrogen_bonds_accepted": 0, "angle_from_the_leaving_atom": 102}]}, {"point": "saddle 1", "what": "Between the two ends of its descents, Si3–F7 forms.", "unstable_mode_per_cm": "157i", "that_mode_mostly_changes": ["Si3–F7"], "free_energy_at_25_C_kJ_per_mol": {"ωB97M-V": 39.8, "PBE0-D3(BJ)": 45.2, "r²SCAN-D4": 35.3, "LC-ωPBE-D3(BJ)": 47.6, "CCSD(T)": 43.5, "ωB97M-V in C-PCM": 43.2}, "energy_without_thermal_terms_by_ωB97M-V_kJ_per_mol": -31.8, "centre": "Si3", "centre's_charge": 1.86, "centre's_neighbours": [{"atoms": "Si3–N2", "group": "NH(C), which leaves", "length_ang": 1.738, "bond_order": 0.72, "charge": -0.85, "hydrogen_bonds_accepted": 1}, {"atoms": "Si3–O4", "group": "OH", "length_ang": 1.661, "bond_order": 0.72, "charge": -0.92, "hydrogen_bonds_accepted": 0, "angle_from_the_leaving_atom": 120}, {"atoms": "Si3–O5", "group": "OH", "length_ang": 1.662, "bond_order": 0.72, "charge": -0.92, "hydrogen_bonds_accepted": 0, "angle_from_the_leaving_atom": 116}, {"atoms": "Si3–O6", "group": "OH", "length_ang": 1.681, "bond_order": 0.66, "charge": -0.94, "hydrogen_bonds_accepted": 0, "angle_from_the_leaving_atom": 102}, {"atoms": "Si3–F7", "group": "F", "length_ang": 2.219, "bond_order": 0.21, "charge": -0.67, "hydrogen_bonds_accepted": 2, "angle_from_the_leaving_atom": 81}]}, {"point": "intermediate 1", "what": "an adduct", "molecules": "SiCH₇NO₃F⁻ + 3 H₂O", "free_energy_at_25_C_kJ_per_mol": {"ωB97M-V": 35.6, "PBE0-D3(BJ)": 40.6, "r²SCAN-D4": 30.6, "LC-ωPBE-D3(BJ)": 45.0, "CCSD(T)": 37.2, "ωB97M-V in C-PCM": 34.6}, "energy_without_thermal_terms_by_ωB97M-V_kJ_per_mol": -50.0, "centre": "Si3", "centre's_charge": 1.85, "centre's_neighbours": [{"atoms": "Si3–N2", "group": "NH(C), which leaves", "length_ang": 1.751, "bond_order": 0.71, "charge": -0.85, "hydrogen_bonds_accepted": 1}, {"atoms": "Si3–O4", "group": "OH", "length_ang": 1.706, "bond_order": 0.65, "charge": -0.89, "hydrogen_bonds_accepted": 1, "angle_from_the_leaving_atom": 121}, {"atoms": "Si3–O5", "group": "OH", "length_ang": 1.725, "bond_order": 0.6, "charge": -0.96, "hydrogen_bonds_accepted": 0, "angle_from_the_leaving_atom": 93}, {"atoms": "Si3–O6", "group": "OH", "length_ang": 1.69, "bond_order": 0.69, "charge": -0.93, "hydrogen_bonds_accepted": 0, "angle_from_the_leaving_atom": 123}, {"atoms": "Si3–F7", "group": "F", "length_ang": 1.82, "bond_order": 0.41, "charge": -0.65, "hydrogen_bonds_accepted": 1, "angle_from_the_leaving_atom": 87}]}, {"point": "saddle 2", "what": "Between the two ends of its descents, H20 moves from O9 to N2.", "unstable_mode_per_cm": "895i", "that_mode_mostly_changes": ["N2–H20", "O9–H20"], "free_energy_at_25_C_kJ_per_mol": {"ωB97M-V": 41.2, "PBE0-D3(BJ)": 38.5, "r²SCAN-D4": 26.4, "LC-ωPBE-D3(BJ)": 46.2, "CCSD(T)": 41.8, "ωB97M-V in C-PCM": 34.5}, "energy_without_thermal_terms_by_ωB97M-V_kJ_per_mol": -35.1, "centre": "Si3", "centre's_charge": 1.87, "centre's_neighbours": [{"atoms": "Si3–N2", "group": "NH(C), which leaves", "length_ang": 1.85, "bond_order": 0.55, "charge": -0.76, "hydrogen_bonds_accepted": 1}, {"atoms": "Si3–O4", "group": "OH", "length_ang": 1.69, "bond_order": 0.67, "charge": -0.89, "hydrogen_bonds_accepted": 1, "angle_from_the_leaving_atom": 90}, {"atoms": "Si3–O5", "group": "OH", "length_ang": 1.688, "bond_order": 0.67, "charge": -0.89, "hydrogen_bonds_accepted": 1, "angle_from_the_leaving_atom": 91}, {"atoms": "Si3–O6", "group": "OH", "length_ang": 1.684, "bond_order": 0.69, "charge": -0.93, "hydrogen_bonds_accepted": 0, "angle_from_the_leaving_atom": 93}, {"atoms": "Si3–F7", "group": "F", "length_ang": 1.769, "bond_order": 0.47, "charge": -0.67, "hydrogen_bonds_accepted": 0, "angle_from_the_leaving_atom": 178}], "other_changing_bonds": [{"atoms": "N2–H20", "length_ang": 1.352, "bond_order": 0.38}, {"atoms": "O9–H20", "length_ang": 1.178, "bond_order": 0.48}]}, {"point": "intermediate 2", "what": "an adduct", "molecules": "SiCH₈NO₃F + OH⁻ + 2 H₂O", "free_energy_at_25_C_kJ_per_mol": {"ωB97M-V": 19.8, "PBE0-D3(BJ)": 20.3, "r²SCAN-D4": 8.0, "LC-ωPBE-D3(BJ)": 25.6, "CCSD(T)": 21.1, "ωB97M-V in C-PCM": 14.4}, "energy_without_thermal_terms_by_ωB97M-V_kJ_per_mol": -61.6, "centre": "Si3", "centre's_charge": 1.88, "centre's_neighbours": [{"atoms": "Si3–N2", "group": "NH₂(C), which leaves", "length_ang": 1.968, "bond_order": 0.42, "charge": -0.63, "hydrogen_bonds_accepted": 0}, {"atoms": "Si3–O4", "group": "OH", "length_ang": 1.68, "bond_order": 0.69, "charge": -0.93, "hydrogen_bonds_accepted": 0, "angle_from_the_leaving_atom": 86}, {"atoms": "Si3–O5", "group": "OH", "length_ang": 1.647, "bond_order": 0.76, "charge": -0.97, "hydrogen_bonds_accepted": 0, "angle_from_the_leaving_atom": 92}, {"atoms": "Si3–O6", "group": "OH", "length_ang": 1.68, "bond_order": 0.69, "charge": -0.93, "hydrogen_bonds_accepted": 0, "angle_from_the_leaving_atom": 86}, {"atoms": "Si3–F7", "group": "F", "length_ang": 1.726, "bond_order": 0.49, "charge": -0.66, "hydrogen_bonds_accepted": 0, "angle_from_the_leaving_atom": 176}]}, {"point": "saddle 3", "what": "Between the two ends of its descents, H17 moves from O6 to O8.", "unstable_mode_per_cm": "743i", "that_mode_mostly_changes": ["O8–H17", "O6–H17"], "free_energy_at_25_C_kJ_per_mol": {"ωB97M-V": 23.5, "PBE0-D3(BJ)": 22.1, "r²SCAN-D4": 8.5, "LC-ωPBE-D3(BJ)": 27.8, "CCSD(T)": 26.6, "ωB97M-V in C-PCM": 25.0}, "energy_without_thermal_terms_by_ωB97M-V_kJ_per_mol": -53.6, "centre": "Si3", "centre's_charge": 1.87, "centre's_neighbours": [{"atoms": "Si3–N2", "group": "NH₂(C), which leaves", "length_ang": 2.01, "bond_order": 0.38, "charge": -0.61, "hydrogen_bonds_accepted": 0}, {"atoms": "Si3–O4", "group": "OH", "length_ang": 1.692, "bond_order": 0.65, "charge": -0.9, "hydrogen_bonds_accepted": 1, "angle_from_the_leaving_atom": 85}, {"atoms": "Si3–O5", "group": "OH", "length_ang": 1.684, "bond_order": 0.68, "charge": -0.94, "hydrogen_bonds_accepted": 0, "angle_from_the_leaving_atom": 85}, {"atoms": "Si3–O6", "group": "OH", "length_ang": 1.617, "bond_order": 0.86, "charge": -1.05, "hydrogen_bonds_accepted": 0, "angle_from_the_leaving_atom": 92}, {"atoms": "Si3–F7", "group": "F", "length_ang": 1.731, "bond_order": 0.49, "charge": -0.66, "hydrogen_bonds_accepted": 0, "angle_from_the_leaving_atom": 173}], "other_changing_bonds": [{"atoms": "O6–H17", "length_ang": 1.176, "bond_order": 0.46}, {"atoms": "O8–H17", "length_ang": 1.247, "bond_order": 0.4}]}, {"point": "intermediate 3", "what": "an adduct", "molecules": "SiCH₇NO₃F⁻ + 3 H₂O", "free_energy_at_25_C_kJ_per_mol": {"ωB97M-V": 1.1, "PBE0-D3(BJ)": 4.7, "r²SCAN-D4": -7.7, "LC-ωPBE-D3(BJ)": 5.9, "CCSD(T)": 1.4, "ωB97M-V in C-PCM": 2.8}, "energy_without_thermal_terms_by_ωB97M-V_kJ_per_mol": -69.4, "centre": "Si3", "centre's_charge": 1.86, "centre's_neighbours": [{"atoms": "Si3–N2", "group": "NH₂(C), which leaves", "length_ang": 2.023, "bond_order": 0.37, "charge": -0.62, "hydrogen_bonds_accepted": 0}, {"atoms": "Si3–O4", "group": "OH", "length_ang": 1.686, "bond_order": 0.68, "charge": -0.93, "hydrogen_bonds_accepted": 0, "angle_from_the_leaving_atom": 85}, {"atoms": "Si3–O5", "group": "O", "length_ang": 1.611, "bond_order": 0.85, "charge": -1.04, "hydrogen_bonds_accepted": 3, "angle_from_the_leaving_atom": 92}, {"atoms": "Si3–O6", "group": "OH", "length_ang": 1.689, "bond_order": 0.68, "charge": -0.94, "hydrogen_bonds_accepted": 0, "angle_from_the_leaving_atom": 83}, {"atoms": "Si3–F7", "group": "F", "length_ang": 1.741, "bond_order": 0.48, "charge": -0.66, "hydrogen_bonds_accepted": 0, "angle_from_the_leaving_atom": 171}], "imaginary_modes_counted_as_real_per_cm": ["13i"]}, {"point": "saddle 4", "what": "Between the two ends of its descents, Si3–N2 breaks.", "unstable_mode_per_cm": "46i", "that_mode_mostly_changes": ["N2–Si3"], "free_energy_at_25_C_kJ_per_mol": {"ωB97M-V": 11.9, "PBE0-D3(BJ)": 16.8, "r²SCAN-D4": 5.0, "LC-ωPBE-D3(BJ)": 21.9, "CCSD(T)": 11.8, "ωB97M-V in C-PCM": 12.4}, "energy_without_thermal_terms_by_ωB97M-V_kJ_per_mol": -54.5, "centre": "Si3", "centre's_charge": 1.9, "centre's_neighbours": [{"atoms": "Si3–N2", "group": "NH₂(C), which leaves", "length_ang": 2.565, "bond_order": 0.15, "charge": -0.66, "hydrogen_bonds_accepted": 0}, {"atoms": "Si3–O4", "group": "OH", "length_ang": 1.666, "bond_order": 0.7, "charge": -0.93, "hydrogen_bonds_accepted": 0, "angle_from_the_leaving_atom": 76}, {"atoms": "Si3–O5", "group": "O", "length_ang": 1.588, "bond_order": 0.92, "charge": -1.04, "hydrogen_bonds_accepted": 3, "angle_from_the_leaving_atom": 84}, {"atoms": "Si3–O6", "group": "OH", "length_ang": 1.661, "bond_order": 0.71, "charge": -0.92, "hydrogen_bonds_accepted": 0, "angle_from_the_leaving_atom": 82}, {"atoms": "Si3–F7", "group": "F", "length_ang": 1.667, "bond_order": 0.54, "charge": -0.63, "hydrogen_bonds_accepted": 0, "angle_from_the_leaving_atom": 171}], "other_imaginary_modes_counted_as_real_per_cm": ["77i"]}, {"point": "the products' complex", "molecules": "SiHO₃F²⁻ + CH₆N⁺ + 3 H₂O", "free_energy_at_25_C_kJ_per_mol": {"ωB97M-V": -1.6, "PBE0-D3(BJ)": -8.7, "r²SCAN-D4": -20.6, "LC-ωPBE-D3(BJ)": 3.3, "CCSD(T)": -1.4, "ωB97M-V in C-PCM": 4.3}, "energy_without_thermal_terms_by_ωB97M-V_kJ_per_mol": -82.2, "centre": "Si3", "centre's_charge": 1.86, "centre's_neighbours": [{"atoms": "Si3–N2", "group": "NH₃(C), which leaves", "length_ang": 3.542, "bond_order": 0, "charge": -0.49, "hydrogen_bonds_accepted": 0}, {"atoms": "Si3–O4", "group": "OH", "length_ang": 1.676, "bond_order": 0.68, "charge": -0.94, "hydrogen_bonds_accepted": 0}, {"atoms": "Si3–O5", "group": "O", "length_ang": 1.597, "bond_order": 0.92, "charge": -1.11, "hydrogen_bonds_accepted": 2}, {"atoms": "Si3–O6", "group": "O", "length_ang": 1.595, "bond_order": 0.92, "charge": -1.12, "hydrogen_bonds_accepted": 2}, {"atoms": "Si3–F7", "group": "F", "length_ang": 1.656, "bond_order": 0.55, "charge": -0.62, "hydrogen_bonds_accepted": 0}]}], "barrier": {"at_25_C_kJ_per_mol": {"ωB97M-V": 41.2, "PBE0-D3(BJ)": 45.2, "r²SCAN-D4": 35.3, "LC-ωPBE-D3(BJ)": 47.6, "CCSD(T)": 43.5, "ωB97M-V in C-PCM": 43.2}, "range_over_the_methods_kJ_per_mol": 12.3, "that_range_as_percent_of_ωB97M-V's_barrier": 30, "by_ωB97M-V_it_runs": "from the separate reactants to saddle 2", "its_parts_by_ωB97M-V_kJ_per_mol": {"energy_in_a_vacuum": -106.8, "the_continuum": 71.7, "zero_point_energy": 12.3, "thermal_enthalpy": -8.9, "minus_T_times_entropy": 72.8}, "the_same_rise_by_the_structures'_B3LYP-D4_kJ_per_mol": 51.1, "the_same_rise_in_repeats_kJ_per_mol": {"ωB97M-V/def2-QZVPPD": 45.0, "ωB97M-V by Psi4": 41.1}}, "rates": [{"celsius": 25, "barrier_by_ωB97M-V_kJ_per_mol": 41.2, "log10_of_the_rate_per_second_with_1_mol_per_L_of_etchant": {"ωB97M-V": 5.6, "PBE0-D3(BJ)": 4.9, "r²SCAN-D4": 6.6, "LC-ωPBE-D3(BJ)": 4.5, "CCSD(T)": 5.2, "ωB97M-V in C-PCM": 5.2}, "log10_of_the_dilute_rate_constant_from_the_separate_reactants_by_ωB97M-V_L_per_mol_s": 5.6}, {"celsius": 80, "barrier_by_ωB97M-V_kJ_per_mol": 53.9, "log10_of_the_rate_per_second_with_1_mol_per_L_of_etchant": {"ωB97M-V": 4.9, "PBE0-D3(BJ)": 4.5, "r²SCAN-D4": 6.0, "LC-ωPBE-D3(BJ)": 4.2, "CCSD(T)": 4.8, "ωB97M-V in C-PCM": 4.8}}], "another_path": {"mechanism": "associative: the centre takes a new group, and the bond breaks afterwards", "points": ["the reactants' complex", {"point": "saddle 5", "what": "Between the two ends of its descents, Si3–F7 forms.", "unstable_mode_per_cm": "187i", "that_mode_mostly_changes": ["Si3–F7"], "free_energy_at_25_C_kJ_per_mol": {"ωB97M-V": 52.3, "PBE0-D3(BJ)": 56.9, "r²SCAN-D4": 42.2, "LC-ωPBE-D3(BJ)": 59.6, "CCSD(T)": 57.9, "ωB97M-V in C-PCM": 57.4}, "energy_without_thermal_terms_by_ωB97M-V_kJ_per_mol": -33.7, "centre": "Si3", "centre's_charge": 1.83, "centre's_neighbours": [{"atoms": "Si3–N2", "group": "NH₂(C), which leaves", "length_ang": 1.901, "bond_order": 0.46, "charge": -0.63, "hydrogen_bonds_accepted": 0}, {"atoms": "Si3–O4", "group": "OH", "length_ang": 1.657, "bond_order": 0.72, "charge": -0.92, "hydrogen_bonds_accepted": 0, "angle_from_the_leaving_atom": 93}, {"atoms": "Si3–O5", "group": "O", "length_ang": 1.577, "bond_order": 1.0, "charge": -1.1, "hydrogen_bonds_accepted": 2, "angle_from_the_leaving_atom": 102}, {"atoms": "Si3–O6", "group": "OH", "length_ang": 1.658, "bond_order": 0.72, "charge": -0.93, "hydrogen_bonds_accepted": 0, "angle_from_the_leaving_atom": 92}, {"atoms": "Si3–F7", "group": "F", "length_ang": 2.323, "bond_order": 0.18, "charge": -0.71, "hydrogen_bonds_accepted": 2, "angle_from_the_leaving_atom": 166}]}, "intermediate 3", "saddle 4", "the products' complex"], "barrier_at_25_C_kJ_per_mol": {"ωB97M-V": 52.3, "PBE0-D3(BJ)": 56.9, "r²SCAN-D4": 42.2, "LC-ωPBE-D3(BJ)": 59.6, "CCSD(T)": 57.9, "ωB97M-V in C-PCM": 57.4}}, "ways_into_side_wells": [{"from": "the reactants' complex", "to": "an adduct", "point": "saddle 6", "what": "Between the two ends of its descents, Si3–O8 forms, H16 moves from O10 to O5 and H23 moves from O8 to O10.", "unstable_mode_per_cm": "887i", "that_mode_mostly_changes": ["O10–H16", "O5–H16"], "free_energy_at_25_C_kJ_per_mol": {"ωB97M-V": 59.6, "PBE0-D3(BJ)": 54.3, "r²SCAN-D4": 39.1, "LC-ωPBE-D3(BJ)": 58.7, "CCSD(T)": 66.7, "ωB97M-V in C-PCM": 61.7}, "energy_without_thermal_terms_by_ωB97M-V_kJ_per_mol": -17.3, "centre": "Si3", "centre's_charge": 1.83, "centre's_neighbours": [{"atoms": "Si3–N2", "group": "NH₂(C), which leaves", "length_ang": 1.951, "bond_order": 0.43, "charge": -0.61, "hydrogen_bonds_accepted": 0}, {"atoms": "Si3–O4", "group": "OH", "length_ang": 1.673, "bond_order": 0.69, "charge": -0.93, "hydrogen_bonds_accepted": 0, "angle_from_the_leaving_atom": 87}, {"atoms": "Si3–O5", "group": "OH", "length_ang": 1.615, "bond_order": 0.87, "charge": -1.05, "hydrogen_bonds_accepted": 0, "angle_from_the_leaving_atom": 94}, {"atoms": "Si3–O6", "group": "OH", "length_ang": 1.658, "bond_order": 0.73, "charge": -0.95, "hydrogen_bonds_accepted": 0, "angle_from_the_leaving_atom": 89}, {"atoms": "Si3–O8", "group": "OH₂", "length_ang": 1.985, "bond_order": 0.38, "charge": -0.75, "hydrogen_bonds_accepted": 0, "angle_from_the_leaving_atom": 175}], "other_changing_bonds": [{"atoms": "O5–H16", "length_ang": 1.19, "bond_order": 0.44}, {"atoms": "O8–H23", "length_ang": 1.021, "bond_order": 0.67}, {"atoms": "O10–H16", "length_ang": 1.235, "bond_order": 0.41}, {"atoms": "O10–H23", "length_ang": 1.588, "bond_order": 0.17}], "other_imaginary_modes_counted_as_real_per_cm": ["13i"]}], "net_reaction": {"about": "That bond's reaction with the neutral reagent, between separate molecules in the continuum with no explicit water, each at 1 mol/L but for water, which is pure. Against eight measured equilibria, ωB97M-V's net reactions are 28 kJ/mol (109%) too favourable for the four in which HF replaces a borate's OH, and 6 (47%) off on average for the rest. Against the NBS tables (Wagman et al., J. Phys. Chem. Ref. Data 11, Suppl. 2, 1982), ωB97M-V in SMD hydrates a lone HF 14 kJ/mol (43%) too weakly, and a water 4 kJ/mol (16%) too strongly, which by itself makes the side with HF too high.", "smiles": "CN[Si](O)(O)O + F >> CN + O[Si](O)(O)F", "free_energy_at_25_C_kJ_per_mol": {"ωB97M-V": -85.4, "PBE0-D3(BJ)": -81.9, "r²SCAN-D4": -90.6, "LC-ωPBE-D3(BJ)": -80.7, "CCSD(T)": -86.3, "ωB97M-V in C-PCM": -82.7}, "energy_without_thermal_terms_by_ωB97M-V_kJ_per_mol": -81.5}, "other_saddles_or_held_points": {"about": "These are the structures' own B3LYP-D4 energies, with no thermal terms, above the reactants' complex. None is on the paths above.", "list": [{"between": ["the products' complex", "an adduct"], "is_a_saddle": true, "energy_kJ_per_mol": 54.2, "changing_bonds_ang": ["N–Si 2.83"]}, {"between": ["an adduct", "an adduct"], "is_a_saddle": true, "energy_kJ_per_mol": 62.0, "changing_bonds_ang": ["Si–F 2.27"]}]}, "starts_in_the_search": 8996, "series": ["Si(OH)₃ bound to N, in which what changes is the group that leaves", "Si(OH)₃–NHCH₃ with each etchant"], "structures_ang": {"the separate cluster": ["C -0.299 1.884 -0.171", "N -0.556 0.583 0.443", "Si 0.152 -0.886 -0.002", "O -0.042 -1.040 -1.627", "O 1.776 -1.067 0.225", "O -0.544 -2.091 0.879", "H 0.009 1.751 -1.219", "H 0.500 2.450 0.342", "H -1.209 2.506 -0.171", "H -0.964 0.646 1.374", "H 0.567 -1.616 -2.111", "H 2.122 -0.992 1.127", "H -1.512 -2.130 0.911"], "the reactants' complex": ["C -0.781 1.605 1.791", "N 0.393 0.844 1.281", "Si 0.824 1.061 -0.519", "O 1.339 2.622 -0.607", "O -0.444 0.658 -1.351", "O 2.185 0.181 -0.652", "F 1.734 -2.299 -0.668", "O -2.272 -0.972 -0.313", "O 0.122 -1.700 -2.721", "O -0.122 -1.990 1.176", "H -0.932 1.381 2.854", "H -1.670 1.312 1.222", "H -0.601 2.681 1.663", "H 1.215 1.067 1.856", "H 0.674 3.303 -0.785", "H 0.228 -0.180 1.422", "H 2.067 -0.828 -0.665", "H -2.557 -1.554 -1.033", "H -1.621 -0.338 -0.734", "H 0.728 -2.050 -2.025", "H -0.139 -0.826 -2.343", "H 0.569 -2.188 0.488", "H -0.938 -1.790 0.664"], "saddle 1": ["C -2.236 0.092 -0.128", "N -0.774 0.047 0.016", "Si 0.141 -1.412 -0.218", "O 0.475 -1.931 -1.760", "O 1.252 -1.773 0.964", "O -0.996 -2.606 0.108", "F 1.717 0.060 -0.741", "O 1.092 1.631 -2.763", "O 2.219 1.694 1.323", "O -0.232 0.947 2.595", "H -2.715 -0.599 0.580", "H -2.584 -0.171 -1.144", "H -2.596 1.106 0.102", "H -0.340 0.859 -0.419", "H 1.154 -1.387 -2.185", "H 2.017 -1.179 0.951", "H -1.371 -2.603 0.999", "H 0.269 1.256 -3.110", "H 1.333 1.039 -2.004", "H 2.074 1.123 0.532", "H 1.419 1.532 1.866", "H -0.847 1.680 2.746", "H -0.472 0.593 1.689"], "intermediate 1": ["C 1.020 -0.347 2.195", "N 0.277 -0.740 0.995", "Si -1.233 -0.040 0.455", "O -1.316 0.829 -1.011", "O -1.004 1.407 1.367", "O -2.716 -0.390 1.188", "F -1.449 -1.547 -0.543", "O 2.122 -0.150 -1.051", "O 0.860 2.301 -1.725", "O 0.477 -1.966 -2.468", "H 1.357 0.697 2.122", "H 0.435 -0.444 3.128", "H 1.918 -0.977 2.296", "H 0.300 -1.749 0.869", "H -1.489 0.264 -1.778", "H -1.685 2.071 1.200", "H -3.126 -1.192 0.834", "H 1.483 -0.352 -0.310", "H 1.839 0.742 -1.347", "H 1.015 2.980 -1.052", "H 0.030 1.842 -1.437", "H 1.142 -1.343 -2.101", "H -0.259 -1.897 -1.825"], "saddle 2": ["C 0.697 -1.829 -0.814", "N 0.358 -0.816 0.202", "Si -1.414 -0.317 0.386", "O -0.990 0.654 1.702", "O -1.443 0.276 -1.195", "O -1.907 -1.901 0.679", "F -3.088 0.226 0.575", "O 1.429 1.926 2.277", "O 2.049 1.019 -0.210", "O 0.609 1.736 -2.398", "H 0.175 -2.785 -0.651", "H 0.425 -1.457 -1.812", "H 1.781 -2.024 -0.811", "H 0.668 -1.172 1.110", "H 2.884 0.551 -0.360", "H -2.309 0.625 -1.449", "H -2.860 -1.982 0.826", "H 0.543 1.507 2.207", "H 1.821 1.679 1.401", "H 1.238 0.187 -0.013", "H 1.258 1.552 -1.671", "H -1.750 1.103 2.100", "H -0.177 1.242 -2.080"], "intermediate 2": ["C -0.145 -1.857 1.252", "N -0.041 -0.619 0.448", "Si -1.639 0.497 0.180", "O -1.687 0.649 1.852", "O -0.799 1.598 -0.711", "O -2.317 -0.840 -0.578", "F -3.103 1.395 0.011", "O 1.315 -1.024 -2.257", "O 2.272 1.219 1.224", "O 1.715 1.350 -1.301", "H 0.829 -2.365 1.297", "H -0.881 -2.532 0.797", "H -0.469 -1.610 2.270", "H 0.327 -0.871 -0.481", "H -2.437 1.175 2.164", "H 0.189 1.497 -0.937", "H -3.225 -0.691 -0.875", "H 0.623 -0.957 -2.931", "H 1.513 -0.064 -1.982", "H 0.695 -0.027 0.862", "H 3.070 0.680 1.328", "H 2.044 2.074 -1.852", "H 2.149 1.321 0.219"], "saddle 3": ["C 0.631 -1.945 -0.621", "N 0.275 -0.818 0.269", "Si -1.641 -0.237 0.451", "O -1.602 -0.043 -1.229", "O -1.898 -1.779 1.078", "O -1.224 0.988 1.421", "F -3.338 0.103 0.480", "O 0.989 1.838 1.918", "O 2.236 1.822 -0.365", "O 0.443 1.422 -2.458", "H 0.080 -2.842 -0.313", "H 0.356 -1.694 -1.652", "H 1.711 -2.149 -0.575", "H 0.596 -1.035 1.217", "H 2.968 1.191 -0.301", "H -2.828 -1.948 1.284", "H -0.135 1.361 1.664", "H 1.412 1.241 2.551", "H 1.799 1.828 0.555", "H 0.823 0.003 -0.006", "H 1.088 1.552 -1.725", "H -2.456 0.234 -1.593", "H -0.287 0.908 -2.049"], "intermediate 3": ["C -0.774 -1.354 1.866", "N -0.733 0.115 1.712", "Si 0.631 0.909 0.447", "O 1.773 0.275 1.513", "O 0.076 0.038 -0.789", "O -0.116 2.365 0.867", "F 1.871 1.756 -0.432", "O 0.635 0.721 -3.256", "O -2.502 -0.266 -1.135", "O 1.014 -2.396 -1.152", "H -0.969 -1.813 0.890", "H 0.195 -1.708 2.237", "H -1.563 -1.653 2.570", "H -1.649 0.437 1.387", "H 2.679 0.500 1.260", "H -0.609 0.546 2.633", "H 0.306 3.131 0.453", "H 0.454 0.491 -2.288", "H 1.411 1.300 -3.228", "H -1.509 -0.135 -0.999", "H -2.799 0.543 -1.575", "H 0.666 -1.463 -1.002", "H 1.511 -2.340 -1.980"], "saddle 4": ["C 2.007 0.811 1.157", "N 1.698 0.864 -0.275", "Si -0.743 0.863 -1.062", "O 0.132 0.776 -2.477", "O -0.870 -0.443 -0.169", "O -0.739 2.351 -0.325", "F -2.254 1.044 -1.743", "O -2.931 -2.075 -0.533", "O 0.929 -2.371 -0.234", "O -1.350 -0.188 2.424", "H 1.674 1.742 1.645", "H 1.460 -0.022 1.619", "H 3.082 0.679 1.373", "H 1.999 0.000 -0.729", "H -0.413 0.818 -3.277", "H 2.223 1.616 -0.726", "H 0.057 2.548 0.187", "H -2.877 -2.688 0.214", "H -2.161 -1.447 -0.401", "H 0.497 -3.099 -0.702", "H 0.247 -1.633 -0.227", "H -0.521 0.116 2.820", "H -1.146 -0.263 1.445"], "the products' complex": ["C 2.181 1.901 0.294", "N 0.931 1.260 0.754", "Si 0.145 -1.743 -0.952", "O 1.171 -1.571 -2.266", "O -1.257 -1.021 -1.208", "O 0.957 -1.358 0.366", "F -0.142 -3.374 -0.914", "O -0.667 -1.448 2.529", "O -2.896 -0.908 0.846", "O -1.251 1.591 -1.075", "H 2.355 1.621 -0.753", "H 3.019 1.550 0.910", "H 2.096 2.993 0.374", "H 0.119 1.559 0.172", "H 0.742 -1.618 -3.133", "H 0.725 1.487 1.732", "H 0.977 0.181 0.648", "H -0.024 -1.451 1.767", "H -1.519 -1.245 2.086", "H -3.170 0.019 0.899", "H -2.282 -0.952 0.042", "H -0.956 1.943 -1.928", "H -1.256 0.582 -1.188"], "saddle 5": ["C -1.833 -2.210 0.429", "N -1.828 -1.268 -0.722", "Si -0.559 0.145 -0.657", "O -1.319 0.894 0.611", "O 0.796 -0.630 -0.431", "O -0.977 0.685 -2.167", "F 0.542 2.190 -0.704", "O 2.695 0.869 -1.633", "O 1.924 -0.462 1.925", "O 1.765 2.350 1.640", "H -2.590 -2.989 0.272", "H -0.841 -2.666 0.519", "H -2.062 -1.653 1.346", "H -2.770 -0.874 -0.836", "H -0.922 1.757 0.805", "H -1.663 -1.802 -1.583", "H -0.536 1.530 -2.354", "H 2.099 1.621 -1.427", "H 2.138 0.146 -1.240", "H 1.463 -0.562 1.030", "H 1.294 -0.809 2.573", "H 1.323 2.344 0.753", "H 1.860 1.395 1.849"], "saddle 6": ["C -0.566 -0.093 -2.920", "N -0.304 1.108 -2.092", "Si 0.017 0.846 -0.186", "O 0.167 2.509 -0.070", "O -1.413 0.136 0.060", "O 1.391 -0.004 -0.556", "F 2.418 -0.824 1.724", "O 0.456 0.727 1.746", "O 0.845 -2.931 1.773", "O -1.783 -0.346 2.398", "H 0.301 -0.762 -2.868", "H -1.447 -0.614 -2.527", "H -0.745 0.194 -3.965", "H 0.494 1.616 -2.488", "H 0.372 2.823 0.822", "H -1.673 -0.162 1.182", "H 1.896 -0.380 0.208", "H -1.700 -1.297 2.563", "H 1.457 -2.148 1.768", "H 1.263 0.132 1.899", "H -0.011 -2.565 1.505", "H -1.097 1.751 -2.183", "H -0.338 0.285 2.210"]}, "run_times": ["search by a learned potential (OrbMol-v2) plus a model of solvation, 4 runs (10 to 23 atoms): 97 to 1,115 s each on 16 vCPUs (AMD EPYC, Intel Xeon).", "convergence of saddles, with the descents to their ends, by B3LYP-D4 in C-PCM water, in PySCF, 9 runs (23 atoms): 330 to 561 s each on 8 vCPUs (AMD EPYC).", "relaxation of the lowest candidates by B3LYP-D4 in C-PCM water, in PySCF, 5 runs (23 atoms): 237 to 636 s each on 8 vCPUs (AMD EPYC).", "vibrations by B3LYP-D4 in C-PCM water, in PySCF, 11 runs (23 atoms): 354 to 852 s each on 16 vCPUs (AMD EPYC, Intel Xeon).", "def2-TZVPD single points in PySCF, in four functionals in SMD water, and in ωB97M-V also in C-PCM and a vacuum, 18 runs (2 to 23 atoms): 11 to 653 s each on 4 vCPUs (AMD EPYC, Intel Xeon).", "relaxation of the lowest candidates by B3LYP-D4 in C-PCM water, in PySCF, 5 runs (2 to 13 atoms): 12 to 163 s each on 4 vCPUs (AMD EPYC, Intel Xeon).", "vibrations by B3LYP-D4 in C-PCM water, in PySCF, 5 runs (2 to 13 atoms): 7 to 278 s each on 4 vCPUs (AMD EPYC, Intel Xeon).", "search by a learned potential (OrbMol-v2) plus a model of solvation, 3 runs (2 to 8 atoms): 11 to 142 s each on 4 vCPUs (AMD EPYC).", "ωB97M-V/def2-QZVPPD single point in SMD water, in PySCF, 11 runs (23 atoms): 269 to 396 s each on 8 vCPUs (AMD EPYC, Intel Xeon).", "ωB97M-V/def2-QZVPPD single point in SMD water, in PySCF, 2 runs (10 to 13 atoms): 50 to 106 s each on 4 vCPUs (AMD EPYC, Intel Xeon)."]}